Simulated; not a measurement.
{"formula": "Y3Ag3TiSe8", "space_group": "R-3m", "property": "relaxed structure and formation energy", "method": {"name": "r²SCAN+rVV10", "program": "dft"}, "notes": ["A learned potential took the relaxation's first steps, and DFT finished it. No distortion of lower symmetry was looked for, except any that an order of spins or orbitals brings, so the crystal may be unstable against one.", "The hull is built from a list of measured and predicted phases of these elements, in the same method. Most of those were relaxed by a learned potential and then loosely by DFT, which in a few left the potential's cell as it was.", "In our tests the cohesive energies of 22 transition metals missed by 0.4 eV per atom on average, and a compound carries its elements' errors in proportion.", "A label such as Se1 counts that element's sites, in the structure's order.", "Our list of phases has no other structure of this formula, so none was compared.", "r²SCAN+rVV10 puts Cu's and Ag's filled d levels too high, so such a compound's gap is typically 0.6 to 1.1 eV too narrow, and can close."], "structure": {"cell": {"a": 8.063, "c": 19.621}, "sites": [["Ag", "9d", 0.5, 0, 0.5], ["Y", "9e", 0.5, 0, 0], ["Ti", "3a", 0, 0, 0], ["Se", "6c", 0, 0, 0.2502], ["Se", "18h", 0.1537, 0.8463, 0.0767]], "relaxed_in": "r²SCAN+rVV10", "before_relaxation": {"source": "a calculated one from the Alexandria database", "space_group": "R-3m", "cell": {"a": 8.119, "c": 20.028}, "sites": [["Ag", "9d", 0.5, 0, 0.5], ["Y", "9e", 0.5, 0, 0], ["Ti", "3a", 0, 0, 0], ["Se", "6c", 0, 0, 0.2506], ["Se", "18h", 0.153, 0.847, 0.0757]]}}, "values": {"formation_energy_eV_per_atom": -1.328, "energy_above_hull_meV_per_atom": 77, "cohesive_energy_eV_per_atom": 4.6, "band_gap_eV": 0.71, "gap_is_direct": false, "least_direct_gap_eV": 0.73, "density_g_per_cm3": 5.73, "volume_Å3_per_atom": 24.55, "magnetic_order": "none", "dimensions_of_bonding": 3, "is_polar": false, "nearest_neighbours_Å": {"Ti–Se": 2.62, "Y–Se": 2.84, "Ag–Se": 2.85}, "neighbours": {"Ag": "6 Se at 2.85 Å [AgSe₆ octahedron, angles 81 to 99°]", "Y": "6 Se (2 at 2.84 and 4 at 2.85 Å) [YSe₆ octahedron, angles 81 to 99°]", "Ti": "6 Se at 2.62 Å [TiSe₆ octahedron]", "Se1": "3 Y at 2.84 Å and 3 Ag at 2.85 Å", "Se2": "1 Ti at 2.62 Å, 2 Y at 2.85 Å and 2 Ag at 2.85 Å"}, "lowest_mixture_of_other_formulas": [{"formula": "YAgSe2", "space_group": "P-42_1m", "share_of_atoms": 0.8, "formation_energy_eV_per_atom": -1.43, "structure_is_by_analogy": true}, {"formula": "TiSe2", "space_group": "P-3m1", "share_of_atoms": 0.2, "formation_energy_eV_per_atom": -1.304, "structure_is_from": "the Materials Project"}], "energy_above_that_mixture_meV_per_atom": 77}, "notes_on_the_results": {"notes": ["Through its 6 Se, Ag shares edges with 4 Ag, 4 Y and 2 Ti, and corners with 6 Y. Through its 6 Se, Y shares edges with 4 Ag, 4 Y and 2 Ti, and corners with 6 Ag. Through its 6 Se, Ti shares edges with 6 Ag and 6 Y.", "The formation energy is relative to fcc Ag, hcp Y (ferromagnetic in r²SCAN+rVV10, unlike the real metal; the moments lower that metal by about 40 meV per Y atom), ω-Ti (lower in r²SCAN+rVV10 than its usual form) and trigonal Se.", "No moments survive from a start with parallel spins.", "The band gap is indirect, from the zone-boundary point k = (0, 0, 1.5) to the zone-boundary point k = (0, 0.5, 1). The least direct gap lies at the zone-boundary point k = (0, 0, 1.5). Here k is in the reciprocal axes of the conventional cell."], "on_the_method": {"known_error": "On compounds with a large volume per atom in our tests, it missed measured formation enthalpies by 0.06 eV per atom and volumes by 1.7% on average. Its competing phases and elements may have used any of our builds. Put on one zero, their energies agreed within 0.13 meV per atom in nine of ten, but about one magnetic run in fifty ended in another state."}}, "run_times": {"relaxation_and_ground_state": ["The learned potential PET-MAD, first guess at the structure, which DFT may not use (15 atoms): 13 s on 4 vCPUs (AMD EPYC).", "r²SCAN+rVV10 single point, 3 runs (15 atoms): from 19 s (3×3×3 k-mesh, spin-polarised) to 22 s (128 k-points) on 4 vCPUs (AMD EPYC), summing to 61 s.", "r²SCAN+rVV10 relaxation (15 atoms, 4×4×4 k-mesh, 5 steps): 13 s on 16 vCPUs (AMD EPYC).", "r²SCAN+rVV10 single point with band energies, 2 runs (15 atoms, 4×4×4 k-mesh): 15 s (bands at 62 k-points) and 17 s (bands at 60 k-points) on 16 vCPUs (AMD EPYC).", "Together these used 17 vCPU-minutes."]}}